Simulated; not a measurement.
{"material": "amorphous Ta₇₆Ti₂₄ oxide", "family": "amorphous high-κ oxides", "design": {"base": "Ta", "second": "Ti", "second_percent": 24, "third": null, "third_percent": 0, "fourth": null, "fourth_percent": 0, "nitrogen": 0}, "nominal_atomic_percent": {"O": 70.41, "Ta": 22.49, "Ti": 7.1}, "method": "One cell of this glass, which learned potentials quenched from the melt and DFT then relaxed. One cell's values scatter about the glass's. Springs kept the hot anions from pairing. So fast a quench leaves more disorder than a real glass has, and the composition may really crystallise or unmix. VASP then calculated the cells in r²SCAN+rVV10 at one k-point, without spin. A cell counts as relaxed if no force is over 0.15 eV/Å. A learned potential proposes how the ions follow a strain or a field, and directions in which it slides are pinned. That can leave one cell's modulus a fifth too high. The moduli are Voigt's averages, an upper bound. Neighbours are counted within 1.32 times the cation's usual distance to its three nearest anions, and their means are over the cations. The mean bond length averages each kind of bond's median. The formation energy is from the elements' crystals and molecules, whose runs had their own cutoff and k-meshes, with no correction. The electrons' responses are plain r²SCAN's. The spectrum is of independent electrons on a finer mesh, with the empty bands raised by HSE06's shift. Tauc's line is fitted where α is 30,000 to 200,000 per cm, and no gap is given where it ends well below the cells' lowest transitions. The index is at 633 nm, from ε∞ in a finite field, with that spectrum's dispersion.", "check_against_measurements": {"summary": "Against measurements on dense films and bulk glasses of oxides and oxynitrides, this method's mean error, and its root-mean-square error in a change, were: density 1% low and 5% (45 cases); Young's modulus 18% low and 21% (29 cases); index 1% high and 3% (34 cases); dielectric constant κ 3% low and 37% (76 cases); Tauc gap 13% low and 23% (31 cases, and 1 with no value). Over amorphous materials of all sorts, they were 1% high and 2% for 50 bond lengths, and 1% high and 13% for 53 coordination numbers. No formation energy or thermal conductivity was compared.", "properties": {"density": {"bar": "met", "least_change_taken_as_resolved": "12%"}, "Young's modulus": {"bar": "missed, with an error in a change of 21% (23% among films), against a bar of 11% and 64% for predicting no change", "least_change_taken_as_resolved": "26%"}, "refractive index": {"bar": "missed, with an error in a change of 4.1% among films, against a bar of 3.5% and 19% for predicting no change", "least_change_taken_as_resolved": "7%"}, "dielectric constant κ": {"bar": "missed, with an error in a change of 37% (45% among films), against a bar of 15% and 90% for predicting no change", "least_change_taken_as_resolved": "57%"}, "Tauc gap": {"bar": "missed, with an error in a change of 23%, against a bar of 9% and 39% for predicting no change", "least_change_taken_as_resolved": "26%"}, "mean bond length": {"bar": "missed, with an error in a change of 2.7% among films, against a bar of 2% and 22% for predicting no change", "least_change_taken_as_resolved": "4%"}, "mean coordination number": {"bar": "missed, with an error in a change of 13% (15% among films), against a bar of 10% and 69% for predicting no change", "least_change_taken_as_resolved": "17%"}}}, "atoms_in_the_cell": {"O": 69, "Ta": 22, "Ti": 7}, "density_g_per_cm3": 6.103, "youngs_modulus_gpa": 74.134, "mean_coordination": 5.241, "mean_bond_length_angstrom": 1.925, "formation_energy_ev_per_atom": -3.064, "static_dielectric_constant": 16.091, "refractive_index": 2.048, "tauc_gap_ev": 4.553, "bulk_modulus_gpa": 54.374, "shear_modulus_gpa": 29.123, "electronic_dielectric_constant": 4.017, "hse06_gap_between_levels_at_gamma_ev": 4.338, "failures": [], "structure_from_the_learned_potential": {"cubic_cell_side_angstrom": 11.39, "positions_angstrom": {"O": [[6.165, 1.542, 3.299], [2.06, 3.576, 6.024], [5.181, 6.76, 8.091], [3.539, 2.452, 3.951], [11.245, 10.936, 3.078], [2.574, 0.187, 2.649], [4.691, 10.788, 4.118], [11.375, 2.155, 6.646], [8.554, 10.09, 0.451], [5.859, 4.324, 6.803], [3.322, 6.356, 6.152], [9.058, 0.836, 10.262], [0.131, 4.115, 4.327], [8.946, 0.771, 7.628], [8.955, 9.553, 9.088], [10.858, 8.741, 10.889], [0.043, 11.135, 9.378], [7.192, 9.174, 4.052], [4.513, 1.231, 1.196], [8.81, 8.308, 6.446], [9.532, 6.041, 8.671], [7.525, 7.797, 0.803], [1.522, 1.291, 0.087], [1.473, 3.095, 2.382], [6.354, 11.201, 10.978], [5.659, 7.843, 5.359], [6.247, 3.0, 0.332], [8.364, 3.276, 7.558], [2.104, 7.847, 9.681], [9.642, 8.441, 2.284], [10.807, 11.088, 0.709], [8.408, 0.08, 2.744], [1.779, 8.591, 6.17], [7.637, 3.351, 4.622], [4.496, 4.6, 1.652], [9.474, 5.086, 5.774], [2.012, 10.265, 11.157], [0.23, 5.97, 10.269], [1.886, 6.819, 0.581], [8.579, 6.724, 3.892], [5.355, 7.391, 2.583], [5.699, 9.858, 1.935], [6.485, 1.698, 9.217], [6.388, 5.308, 10.799], [2.485, 5.524, 3.827], [1.905, 1.976, 8.742], [4.332, 2.967, 10.146], [10.328, 5.721, 2.385], [5.474, 8.534, 10.65], [0.334, 6.95, 4.681], [8.546, 3.506, 10.244], [10.966, 3.735, 8.654], [5.298, 5.299, 4.451], [11.189, 10.633, 6.344], [11.074, 3.604, 11.378], [11.106, 8.314, 8.085], [2.463, 4.282, 11.256], [7.289, 5.338, 2.048], [7.248, 6.244, 6.26], [9.038, 5.61, 0.189], [2.018, 4.91, 8.523], [2.184, 10.498, 8.237], [3.372, 8.37, 3.939], [3.883, 0.38, 9.925], [1.244, 9.168, 1.798], [4.126, 5.988, 10.343], [7.536, 7.463, 9.136], [8.44, 2.892, 1.874], [9.301, 1.347, 4.749]], "Ta": [[2.274, 7.272, 4.912], [9.27, 7.864, 8.211], [4.264, 0.966, 3.065], [5.923, 6.906, 9.804], [5.216, 6.039, 6.296], [7.749, 4.324, 6.187], [5.211, 1.363, 10.798], [6.651, 9.536, 0.407], [10.208, 0.832, 6.281], [8.242, 1.994, 9.031], [9.946, 10.529, 10.354], [1.248, 8.478, 11.371], [5.271, 8.998, 3.706], [10.206, 4.825, 10.074], [10.48, 5.649, 4.257], [7.969, 1.873, 3.351], [9.745, 10.321, 2.148], [2.045, 3.761, 4.084], [1.222, 3.366, 7.75], [1.995, 0.268, 9.744], [8.741, 6.736, 1.801], [2.183, 6.001, 10.161]], "Ti": [[5.513, 5.62, 2.719], [4.642, 4.356, 11.222], [1.273, 3.068, 0.577], [0.884, 9.541, 7.387], [7.678, 4.048, 0.526], [7.666, 7.784, 5.127], [1.208, 10.968, 1.666]]}}, "structure_relaxed_by_dft": {"cubic_cell_side_angstrom": 11.383, "positions_angstrom": {"O": [[6.16, 1.604, 3.33], [2.05, 3.595, 6.018], [5.187, 6.735, 8.108], [3.52, 2.445, 3.951], [11.204, 10.941, 3.105], [2.584, 0.166, 2.647], [4.715, 10.794, 4.137], [11.373, 2.131, 6.646], [8.543, 10.065, 0.457], [5.897, 4.329, 6.789], [3.34, 6.389, 6.122], [9.03, 0.84, 10.284], [0.113, 4.118, 4.318], [8.951, 0.749, 7.632], [8.95, 9.551, 9.066], [10.818, 8.72, 10.885], [0.026, 11.159, 9.405], [7.217, 9.198, 4.057], [4.526, 1.225, 1.199], [8.836, 8.352, 6.419], [9.51, 6.03, 8.655], [7.5, 7.751, 0.718], [1.513, 1.294, 0.088], [1.45, 3.062, 2.382], [6.365, 11.187, 10.972], [5.678, 7.858, 5.358], [6.268, 2.956, 0.318], [8.383, 3.266, 7.532], [2.107, 7.847, 9.724], [9.574, 8.435, 2.294], [10.792, 11.064, 0.731], [8.364, 0.118, 2.702], [1.8, 8.601, 6.13], [7.73, 3.45, 4.568], [4.511, 4.581, 1.655], [9.514, 5.181, 5.826], [1.968, 10.245, 11.193], [0.219, 5.99, 10.242], [1.866, 6.784, 0.615], [8.535, 6.699, 3.881], [5.413, 7.377, 2.592], [5.682, 9.845, 1.928], [6.479, 1.681, 9.186], [6.389, 5.281, 10.795], [2.496, 5.52, 3.801], [1.888, 1.95, 8.752], [4.328, 2.963, 10.138], [10.314, 5.747, 2.366], [5.427, 8.551, 10.628], [0.342, 6.964, 4.653], [8.547, 3.505, 10.222], [10.952, 3.725, 8.648], [5.323, 5.305, 4.456], [11.166, 10.598, 6.323], [11.064, 3.616, 11.372], [11.115, 8.287, 8.072], [2.46, 4.272, 11.261], [7.293, 5.31, 2.027], [7.259, 6.278, 6.289], [9.032, 5.6, 0.174], [2.01, 4.893, 8.544], [2.156, 10.453, 8.258], [3.398, 8.373, 3.892], [3.875, 0.367, 9.939], [1.199, 9.131, 1.841], [4.13, 5.993, 10.363], [7.533, 7.469, 9.123], [8.481, 2.906, 1.845], [9.266, 1.33, 4.736]], "Ta": [[2.288, 7.277, 4.864], [9.265, 7.863, 8.189], [4.27, 0.969, 3.07], [5.93, 6.905, 9.826], [5.236, 6.049, 6.304], [7.79, 4.361, 6.185], [5.227, 1.356, 10.788], [6.637, 9.506, 0.392], [10.195, 0.813, 6.263], [8.244, 1.983, 9.015], [9.921, 10.522, 10.359], [1.215, 8.447, 0.007], [5.293, 9.007, 3.702], [10.187, 4.828, 10.058], [10.471, 5.668, 4.253], [7.971, 1.913, 3.341], [9.699, 10.319, 2.161], [2.03, 3.76, 4.078], [1.213, 3.348, 7.75], [1.981, 0.255, 9.76], [8.719, 6.724, 1.797], [2.175, 5.983, 10.18]], "Ti": [[5.536, 5.604, 2.724], [4.647, 4.352, 11.216], [1.261, 3.058, 0.58], [0.886, 9.52, 7.352], [7.689, 4.029, 0.517], [7.677, 7.8, 5.127], [1.186, 10.935, 1.704]]}}, "run_times": ["melt and quench on the learned potential PET-MAD-S 1.6 (with VASP's single points, to correct its pressure), 6 runs (98 atoms): 5,637 to 8,111 s each on 4 vCPUs (AMD EPYC, Intel Xeon).", "r²SCAN+rVV10 relaxation in VASP, 6 runs (98 atoms): 820 to 6,377 s each on 16 vCPUs (AMD EPYC).", "r²SCAN response to a field in VASP, 4 runs (98 atoms): 1,862 to 3,033 s each on 16 vCPUs (AMD EPYC).", "r²SCAN+rVV10 force constants in VASP, 4 runs (98 atoms): 597 to 1,219 s each on 16 vCPUs (AMD EPYC, Intel Xeon).", "r²SCAN+rVV10 elastic constants in VASP, 6 runs (98 atoms): 972 to 1,801 s each on 16 vCPUs (AMD EPYC, Intel Xeon).", "HSE06 levels in VASP, 4 runs (98 atoms): 188 to 574 s each on 16 vCPUs (AMD EPYC, Intel Xeon).", "r²SCAN optical spectrum in VASP, 4 runs (98 atoms): 743 to 996 s each on 16 vCPUs (AMD EPYC, Intel Xeon)."]}